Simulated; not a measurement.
{"series": "Ions by the loss of F from RhFX, in the gas", "what_changes": "the ligand X", "about": "These values are gathered from the members' own records, and the series may have further members that aren't given here. A pair of members is compared in the methods that have both. The methods disagree on it if two put it in opposite orders, each by more than any stated margin, and it's otherwise too close to tell if one is within that margin. Signs are counted likewise. A percentage is null where the mean size is within the margin. Agreement between methods doesn't show that they're right.", "quantities": [{"quantity": "the threshold at 0 K of dissociative attachment, with the electron on what is lost, in eV", "methods_and_checks": ["A threshold is the least energy that an electron has to bring for the parts at rest, with no barrier or resonance calculated, and a negative one means that the step gives out energy. Single points in PySCF, in a triple-zeta basis with diffuse functions (quadruple zeta for CCSD(T)), on ωB97X-D3(BJ) structures, with a shared spin–orbit shift and, unless the value is vertical, zero-point energy. A member may never have been made. Each ion has the lowest form that any start reached. Other isomers weren't searched for, and may lie lower. Thresholds of attachment aren't checked against measurements."], "members": [{"member": "e⁻ + RhMeF → RhMe + F⁻ (X = Me)", "note": "The singlet of RhMe lies too close to its triplet to be sure of its spin.", "ωB97M-V": 0.55, "PBE0-D3(BJ)": 0.5, "r²SCAN-D4": 0.7, "B2GP-PLYP-D3(BJ)": 0.42, "CCSD(T)": 0.5}, {"member": "e⁻ + RhF2 → RhF + F⁻ (X = F)", "note": "In r²SCAN-D4, RhF slid away from the electronic state that it started in.", "ωB97M-V": 0.98, "PBE0-D3(BJ)": 1.18, "r²SCAN-D4": 1.33, "B2GP-PLYP-D3(BJ)": 1.01, "CCSD(T)": 1.14}, {"member": "e⁻ + RhFCl → RhCl + F⁻ (X = Cl)", "ωB97M-V": 0.59, "PBE0-D3(BJ)": 0.73, "r²SCAN-D4": 0.94, "B2GP-PLYP-D3(BJ)": 0.54, "CCSD(T)": 0.71}, {"member": "e⁻ + RhF(NH2) → Rh(NH2) + F⁻ (X = NH2, amido)", "note": "The doublet of RhF(NH2) lies too close to its quartet to be sure of its spin.", "ωB97M-V": 0.85, "PBE0-D3(BJ)": 0.99, "r²SCAN-D4": 1.13, "B2GP-PLYP-D3(BJ)": 0.83, "CCSD(T)": 0.93}, {"member": "e⁻ + RhF(OH) → Rh(OH) + F⁻ (X = OH, hydroxo)", "ωB97M-V": 0.98, "PBE0-D3(BJ)": 1.14, "r²SCAN-D4": 1.26, "B2GP-PLYP-D3(BJ)": 0.99, "CCSD(T)": 1.09}], "agreement": {"margin": 0.05, "all methods": {"on_each_member's_sign": {"agree": 5, "disagree": 0}, "on_each_pair's_order": {"agree": 8, "disagree": 0, "too_close_to_tell": 2}}, "PBE0-D3(BJ) against ωB97M-V": {"on_each_member's_sign": {"agree": 5, "disagree": 0}, "on_each_pair's_order": {"agree": 8, "disagree": 0, "too_close_to_tell": 2}, "mean_difference": 0.118, "mean_absolute_difference_as_percent_of_the_mean_size": 17.5, "mean_absolute_difference_in_changes_between_members_as_percent_of_their_mean_size": 41.6}, "r²SCAN-D4 against ωB97M-V": {"on_each_member's_sign": {"agree": 5, "disagree": 0}, "on_each_pair's_order": {"agree": 8, "disagree": 0, "too_close_to_tell": 2}, "mean_difference": 0.282, "mean_absolute_difference_as_percent_of_the_mean_size": 35.7, "mean_absolute_difference_in_changes_between_members_as_percent_of_their_mean_size": 37.6}, "B2GP-PLYP-D3(BJ) against ωB97M-V": {"on_each_member's_sign": {"agree": 5, "disagree": 0}, "on_each_pair's_order": {"agree": 8, "disagree": 0, "too_close_to_tell": 2}, "mean_difference": -0.032, "mean_absolute_difference_as_percent_of_the_mean_size": 6.1, "mean_absolute_difference_in_changes_between_members_as_percent_of_their_mean_size": 30.4}, "CCSD(T) against ωB97M-V": {"on_each_member's_sign": {"agree": 5, "disagree": 0}, "on_each_pair's_order": {"agree": 8, "disagree": 0, "too_close_to_tell": 2}, "mean_difference": 0.084, "mean_absolute_difference_as_percent_of_the_mean_size": 13.2, "mean_absolute_difference_in_changes_between_members_as_percent_of_their_mean_size": 36.8}}}, {"quantity": "the threshold at 0 K of dissociative ionisation, in eV", "methods_and_checks": ["A threshold is the least energy that an electron has to bring for the parts at rest, with no barrier or resonance calculated, and a negative one means that the step gives out energy. Single points in PySCF, in a triple-zeta basis with diffuse functions (quadruple zeta for CCSD(T)), on ωB97X-D3(BJ) structures, with a shared spin–orbit shift and, unless the value is vertical, zero-point energy. A member may never have been made. Each ion has the lowest form that any start reached. Other isomers weren't searched for, and may lie lower. The check that follows covers only the members that are marked as within it. On 16 measured thresholds of dissociative ionisation (of halomethanes, three hydrides and three carbonyls), ωB97M-V is off by a mean of 0.25 eV (2.1%), which passes the limit of 3% that was set beforehand, as do its trends."], "members": [{"member": "e⁻ + RhMeF → RhMe⁺ + F + 2 e⁻ (X = Me)", "note": "In the reference determinant of CCSD(T), RhMe⁺ is a mixture of spins (⟨S²⟩ is 0.96, against 0.75 for a pure doublet), which makes CCSD(T) and B2GP-PLYP-D3(BJ) less sure.", "ωB97M-V": 11.56, "PBE0-D3(BJ)": 11.62, "r²SCAN-D4": 11.97, "B2GP-PLYP-D3(BJ)": 11.78, "CCSD(T)": 11.7}, {"member": "e⁻ + RhF2 → RhF⁺ + F + 2 e⁻ (X = F)", "ωB97M-V": 13.48, "PBE0-D3(BJ)": 13.46, "r²SCAN-D4": 13.62, "B2GP-PLYP-D3(BJ)": 13.53, "CCSD(T)": 13.59}, {"member": "e⁻ + RhFCl → RhCl⁺ + F + 2 e⁻ (X = Cl)", "ωB97M-V": 12.94, "PBE0-D3(BJ)": 12.86, "r²SCAN-D4": 13.0, "B2GP-PLYP-D3(BJ)": 12.94, "CCSD(T)": 13.0}, {"member": "e⁻ + RhF(NH2) → Rh(NH2)⁺ + F + 2 e⁻ (X = NH2, amido)", "note": "The doublet of RhF(NH2) lies too close to its quartet to be sure of its spin.", "ωB97M-V": 11.7, "PBE0-D3(BJ)": 11.62, "r²SCAN-D4": 11.84, "B2GP-PLYP-D3(BJ)": 11.68, "CCSD(T)": 11.79}, {"member": "e⁻ + RhF(OH) → Rh(OH)⁺ + F + 2 e⁻ (X = OH, hydroxo)", "note": "The doublet of Rh(OH)⁺ lies too close to its quartet to be sure of its spin.", "ωB97M-V": 12.73, "PBE0-D3(BJ)": 12.63, "r²SCAN-D4": 12.77, "B2GP-PLYP-D3(BJ)": 12.74, "CCSD(T)": 12.8}], "agreement": {"margin": 0.05, "all methods": {"on_each_member's_sign": {"agree": 5, "disagree": 0}, "on_each_pair's_order": {"agree": 9, "disagree": 1}}, "PBE0-D3(BJ) against ωB97M-V": {"on_each_member's_sign": {"agree": 5, "disagree": 0}, "on_each_pair's_order": {"agree": 9, "disagree": 0, "too_close_to_tell": 1}, "mean_difference": -0.044, "mean_absolute_difference_as_percent_of_the_mean_size": 0.5, "mean_absolute_difference_in_changes_between_members_as_percent_of_their_mean_size": 7.5}, "r²SCAN-D4 against ωB97M-V": {"on_each_member's_sign": {"agree": 5, "disagree": 0}, "on_each_pair's_order": {"agree": 9, "disagree": 1}, "mean_difference": 0.158, "mean_absolute_difference_as_percent_of_the_mean_size": 1.3, "mean_absolute_difference_in_changes_between_members_as_percent_of_their_mean_size": 16.1}, "B2GP-PLYP-D3(BJ) against ωB97M-V": {"on_each_member's_sign": {"agree": 5, "disagree": 0}, "on_each_pair's_order": {"agree": 9, "disagree": 1}, "mean_difference": 0.052, "mean_absolute_difference_as_percent_of_the_mean_size": 0.5, "mean_absolute_difference_in_changes_between_members_as_percent_of_their_mean_size": 10.4}, "CCSD(T) against ωB97M-V": {"on_each_member's_sign": {"agree": 5, "disagree": 0}, "on_each_pair's_order": {"agree": 10, "disagree": 0}, "mean_difference": 0.094, "mean_absolute_difference_as_percent_of_the_mean_size": 0.8, "mean_absolute_difference_in_changes_between_members_as_percent_of_their_mean_size": 3.9}}}, {"quantity": "the threshold at 0 K of dissociative attachment, with the electron on what remains, in eV", "methods_and_checks": ["A threshold is the least energy that an electron has to bring for the parts at rest, with no barrier or resonance calculated, and a negative one means that the step gives out energy. Single points in PySCF, in a triple-zeta basis with diffuse functions (quadruple zeta for CCSD(T)), on ωB97X-D3(BJ) structures, with a shared spin–orbit shift and, unless the value is vertical, zero-point energy. A member may never have been made. Each ion has the lowest form that any start reached. Other isomers weren't searched for, and may lie lower. Thresholds of attachment aren't checked against measurements."], "members": [{"member": "e⁻ + RhMeF → RhMe⁻ + F (X = Me)", "note": "In the reference determinant of CCSD(T), RhMe⁻ is a mixture of spins (⟨S²⟩ is 1.18, against 0.75 for a pure doublet), which makes CCSD(T) and B2GP-PLYP-D3(BJ) less sure.", "ωB97M-V": 3.08, "PBE0-D3(BJ)": 2.93, "r²SCAN-D4": 3.05, "B2GP-PLYP-D3(BJ)": 3.1, "CCSD(T)": 2.87}, {"member": "e⁻ + RhF2 → RhF⁻ + F (X = F)", "note": "The methods disagree on the spin of RhF⁻: the doublet is lower in ωB97M-V, by up to 0.05 eV. The relaxed RhF⁻ is taken as the quartet in every method. In r²SCAN-D4, RhF⁻ slid away from the electronic state that it started in.", "ωB97M-V": 3.23, "PBE0-D3(BJ)": 3.12, "r²SCAN-D4": 3.19, "B2GP-PLYP-D3(BJ)": 3.1, "CCSD(T)": 3.14}, {"member": "e⁻ + RhFCl → RhCl⁻ + F (X = Cl)", "note": "In ωB97M-V, RhCl⁻ is a mixture of spins (⟨S²⟩ is 1.00, against 0.75 for a pure doublet), and no energy is corrected for that.", "ωB97M-V": 2.41, "PBE0-D3(BJ)": 2.45, "r²SCAN-D4": 2.58, "B2GP-PLYP-D3(BJ)": 2.49, "CCSD(T)": 2.47}, {"member": "e⁻ + RhF(NH2) → Rh(NH2)⁻ + F (X = NH2, amido)", "note": "The doublet of RhF(NH2) lies too close to its quartet to be sure of its spin. In ωB97M-V, Rh(NH2)⁻ is a mixture of spins (⟨S²⟩ is 0.96, against 0.75 for a pure doublet), and no energy is corrected for that.", "ωB97M-V": 3.5, "PBE0-D3(BJ)": 3.47, "r²SCAN-D4": 3.56, "B2GP-PLYP-D3(BJ)": 3.5, "CCSD(T)": 3.35}, {"member": "e⁻ + RhF(OH) → Rh(OH)⁻ + F (X = OH, hydroxo)", "note": "The methods disagree on the spin of Rh(OH)⁻: the quartet is lower in B2GP-PLYP-D3(BJ), by up to 0.02 eV. The relaxed Rh(OH)⁻ is taken as the doublet in every method. In ωB97M-V, Rh(OH)⁻ is a mixture of spins (⟨S²⟩ is 1.22, against 0.75 for a pure doublet), and no energy is corrected for that.", "ωB97M-V": 3.38, "PBE0-D3(BJ)": 3.36, "r²SCAN-D4": 3.42, "B2GP-PLYP-D3(BJ)": 3.39, "CCSD(T)": 3.32}], "agreement": {"margin": 0.05, "all methods": {"on_each_member's_sign": {"agree": 5, "disagree": 0}, "on_each_pair's_order": {"agree": 8, "disagree": 0, "too_close_to_tell": 2}}, "PBE0-D3(BJ) against ωB97M-V": {"on_each_member's_sign": {"agree": 5, "disagree": 0}, "on_each_pair's_order": {"agree": 10, "disagree": 0}, "mean_difference": -0.054, "mean_absolute_difference_as_percent_of_the_mean_size": 2.2, "mean_absolute_difference_in_changes_between_members_as_percent_of_their_mean_size": 19.0}, "r²SCAN-D4 against ωB97M-V": {"on_each_member's_sign": {"agree": 5, "disagree": 0}, "on_each_pair's_order": {"agree": 10, "disagree": 0}, "mean_difference": 0.04, "mean_absolute_difference_as_percent_of_the_mean_size": 2.2, "mean_absolute_difference_in_changes_between_members_as_percent_of_their_mean_size": 20.6}, "B2GP-PLYP-D3(BJ) against ωB97M-V": {"on_each_member's_sign": {"agree": 5, "disagree": 0}, "on_each_pair's_order": {"agree": 9, "disagree": 0, "too_close_to_tell": 1}, "mean_difference": -0.004, "mean_absolute_difference_as_percent_of_the_mean_size": 1.5, "mean_absolute_difference_in_changes_between_members_as_percent_of_their_mean_size": 17.7}, "CCSD(T) against ωB97M-V": {"on_each_member's_sign": {"agree": 5, "disagree": 0}, "on_each_pair's_order": {"agree": 9, "disagree": 0, "too_close_to_tell": 1}, "mean_difference": -0.09, "mean_absolute_difference_as_percent_of_the_mean_size": 3.7, "mean_absolute_difference_in_changes_between_members_as_percent_of_their_mean_size": 25.4}}}]}